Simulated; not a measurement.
{"formula": "CsHoMgCl6", "space_group": "P312", "property": "electric field gradients and quadrupole couplings", "method": {"name": "r²SCAN+rVV10", "program": "our DFT code", "known_error": "In our tests on 74 crystals, 83 quadrupole couplings of various elements lay typically 10% from the measured ones, and within 25% four times in five, though small ones can be far off."}, "notes": ["The gradients are for atoms at rest. Vzz is the tensor's principal value of largest size. A coupling is the size of eQVzz/h, for the isotope's tabulated quadrupole moment Q (Stone, IAEA, INDC(NDS)-0833, 2021).", "Any hyperfine field from the 4f moments of Ho is left out.", "The remaining notes are on the crystal's structure and ground state.", "Ho is calculated as trivalent, with its 4f electrons held in the core, so their moment and levels are left out. Its PAW file is pslibrary's, regenerated with an added f projector that was set by agreement with VASP.", "The gap in r²SCAN+rVV10 is usually too narrow, but the 4f levels that are left out, above all Pr's and Tb's, can really lie inside a wide gap, and make the real one narrower still."], "values": {"sites": {"Cs": {"Vzz_1e21_V_per_m2": -5.89, "asymmetry": 0.0, "isotope": "133Cs", "quadrupole_coupling_size_MHz": 0.489, "highest_NQR_line_MHz": 0.105}, "Ho": {"Vzz_1e21_V_per_m2": null}, "Mg": {"Vzz_1e21_V_per_m2": -0.133, "asymmetry": 0.0, "isotope": "25Mg", "quadrupole_coupling_size_MHz": 0.642, "highest_NQR_line_MHz": 0.193}, "Cl": {"Vzz_1e21_V_per_m2": -4.08, "asymmetry": 0.46, "Vzz_axis": "at 87° to its shortest bond (to Mg)", "isotope": "35Cl", "quadrupole_coupling_size_MHz": 8.06, "highest_NQR_line_MHz": 4.17}}}, "structure": {"cell": {"a": 6.662, "c": 7.664}, "sites": [["Cs", "1a", 0, 0, 0], ["Ho", "1d", "1/3", "2/3", 0.5], ["Mg", "1f", "2/3", "1/3", 0.5], ["Cl", "6l", 0.3792, 0.0126, 0.3083]], "relaxed_in": "r²SCAN+rVV10", "starting_structure": "a calculated one from the Alexandria database"}, "ground_state": {"method": "r²SCAN+rVV10", "program": "our DFT code", "energy_above_hull_meV_per_atom": 39, "magnetic_order_without_4f_moments": "none"}, "notes_on_the_results": {"notes": ["In 10²¹ V/m², Vzz comes out as +1.83 (asymmetry 0.00) at Ho. That isn't given as a value, since the 4f electrons are frozen as a round shell, which leaves out their own gradient.", "By Löwdin's projections, Cl's p orbital along the axis of Vzz holds 1.90 electrons, and the two across it 1.83 each on average. These counts move charge from anions to cations, so they compare only between sites with like neighbours, and to about 0.03 electron. In our tests an imbalance of under 0.2 electron followed the gradient poorly."]}, "run_times": {"this_property": ["Our DFT code, r²SCAN+rVV10 single point with electric field gradients (9 atoms, 150 k-points): 26 s on 4 vCPUs (Intel Xeon).", "Our DFT code, r²SCAN+rVV10 single point (9 atoms, 150 k-points): 38 s on 4 vCPUs (Intel Xeon).", "Together these used 4.3 vCPU-minutes."]}}